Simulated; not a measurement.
{"formula": "K2Zn3AlF12", "space_group": "R-3m", "property": "relaxed structure and formation energy", "method": {"name": "r²SCAN", "program": "dft", "known_error": "On oxides and halides in our tests, it missed measured formation enthalpies by 0.07 eV per atom and volumes by 1% on average. Its competing phases and elements may have used any of our builds. Put on one zero, their energies agreed within 0.13 meV per atom in nine of ten, but about one magnetic run in fifty ended in another state."}, "notes": ["A learned potential took the relaxation's first steps, and DFT finished it. No distortion of lower symmetry was looked for, except any that an order of spins or orbitals brings, so the crystal may be unstable against one.", "The hull is built from a list of measured and predicted phases of these elements, in the same method. Most of those were relaxed by a learned potential and then loosely by DFT, which in a few left the potential's cell as it was.", "A label such as F1 counts that element's sites, in the structure's order.", "The formation energy is relative to bcc K, hcp Zn, fcc Al and F₂ molecules.", "Our list of phases has no other structure of this formula, so none was compared.", "Without a U, r²SCAN can turn an insulating oxide or halide with moments into a metal.", "r²SCAN can give a metal moments that are too large, or that the real one lacks, and can choose the wrong order."], "caution": "Some of these results are doubtful; see the notes after them.", "structure": {"cell": {"a": 7.129, "c": 17.664}, "sites": [["K", "6c", 0, 0, 0.3426], ["Zn", "9d", 0.5, 0, 0.5], ["Al", "3a", 0, 0, 0], ["F", "18h", 0.1211, 0.8789, 0.9433], ["F", "18h", 0.1289, 0.8711, 0.198]], "relaxed_in": "r²SCAN", "before_relaxation": {"source": "a calculated one from the Alexandria database", "space_group": "R-3m", "cell": {"a": 7.212, "c": 17.949}, "sites": [["K", "6c", 0, 0, 0.3716], ["Zn", "9d", 0.5, 0, 0.5], ["Al", "3a", 0, 0, 0], ["F", "18h", 0.1214, 0.8786, 0.9436], ["F", "18h", 0.1336, 0.8664, 0.197]]}}, "values": {"formation_energy_eV_per_atom": -2.863, "energy_above_hull_meV_per_atom": 22, "cohesive_energy_eV_per_atom": 3.99, "band_gap_eV": 0.0, "states_at_fermi_level_per_eV_per_atom": 0.1, "unenhanced_sommerfeld_coefficient_mJ_per_K2_per_mol_of_atoms": 0.24, "density_g_per_cm3": 3.39, "volume_Å3_per_atom": 14.4, "magnetic_order": "ferromagnetic", "kind_of_order_is_decided_in_this_method": false, "net_moment_μB_per_formula_unit": 0.94, "dimensions_of_bonding": 3, "is_polar": false, "nearest_neighbours_Å": {"Al–F": 1.8, "Zn–F": 1.95, "K–F": 2.87}, "neighbours": {"K": "9 F (3 at 2.87, 3 at 3.01 and 3 at 3.37 Å) [6 more F at 3.70 Å]", "Zn": "6 F (4 at 1.95 and 2 at 2.02 Å) [ZnF₆ octahedron, angles 85 to 95°]", "Al": "6 F at 1.80 Å [AlF₆ octahedron]", "F1": "1 Al at 1.80 Å, 1 Zn at 2.02 Å (Al–F–Zn 140°) and 1 K at 2.87 Å", "F2": "2 Zn at 1.95 Å (132° apart) and 2 K at 3.01 and 3.37 Å"}, "shortest_distances_of_other_pairs_Å": {"Zn–Zn": 3.56, "Zn–Al": 3.59, "K–Zn": 3.73}, "lowest_mixture_of_other_formulas": [{"formula": "KZnAlF6", "space_group": "Pnma", "share_of_atoms": 0.5, "formation_energy_eV_per_atom": -3.312, "structure_is_from": "OQMD"}, {"formula": "K3Zn5F15", "space_group": "P4/mbm", "share_of_atoms": 0.426, "formation_energy_eV_per_atom": -2.546, "structure_is_by_analogy": true}, {"formula": "ZnF2", "space_group": "P4_2/mnm", "share_of_atoms": 0.056, "formation_energy_eV_per_atom": -2.591, "structure_is_from": "the Materials Project"}, {"formula": "F2", "space_group": "C2/c", "share_of_atoms": 0.018, "formation_energy_eV_per_atom": -0.048, "structure_is_from": "the Materials Project"}], "energy_above_that_mixture_meV_per_atom": 22}, "notes_on_the_results": {"notes": ["The states at the Fermi level are averaged over about 0.1 eV. Its bands overlap so little that this average may be what gives it most of them, so they and the Sommerfeld coefficient are only rough.", "The crystal's relaxation moved far from the starting structure.", "Through its 6 F, Zn shares corners with 4 Zn (Zn–F–Zn 132°) and 2 Al. Through its 6 F, Al shares corners with 6 Zn. That count leaves out K.", "The magnetic order is undecided, since a rougher run with opposed spins, which are slight within the atomic spheres, ended near or below parallel spins and wasn't followed up.", "It has no gap, as the valence and conduction bands overlap, by at least 0.08 eV."]}, "run_times": {"relaxation_and_ground_state": ["The learned potential PET-MAD, first guess at the structure, which DFT may not use (18 atoms): 13 s on 4 vCPUs (AMD EPYC).", "r²SCAN single point, 5 runs (18 atoms): from 12 s (5×5×5 k-mesh, light settings) to 24 s (5×5×5 k-mesh, spin-polarised, light settings) on 4 vCPUs (Intel Xeon), summing to 91 s.", "r²SCAN single point, 7 runs: from 12 s to 37 s (both of those: 36 atoms, 64 k-points, spin-polarised, light settings) on 16 vCPUs (Intel Xeon), summing to 2.5 min.", "r²SCAN relaxation (18 atoms, 196 k-points, spin-polarised, 11 steps): 22 s on 16 vCPUs (AMD EPYC).", "r²SCAN single point with band energies, 4 runs (18 atoms, 7×7×7 k-mesh, spin-polarised): from 18 s (bands at 15 k-points) to 33 s (bands at 101 k-points) on 16 vCPUs, summing to 94 s.", "Together these used 77 vCPU-minutes."]}}